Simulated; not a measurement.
{"formula": "Ga2S3", "space_group": "Cmc2_1", "property": "band gap under pressure", "method": {"name": "r²SCAN+rVV10, from cells of slightly less and more volume with the shape and atoms relaxed, at 0 K", "program": "dft", "known_error": "In our tests of r²SCAN on nine mostly stiff crystals without moments, the gap's dE/d ln V was on average 1.0 eV from the measured one and its dE/dP 7 meV per GPa, though a soft crystal's error per GPa can be many times that."}, "notes": ["Its molecules, chains or layers are only weakly bound to one another, so the modulus, and any slope per GPa, is rough.", "The remaining notes are on the crystal's structure and ground state.", "The gap in r²SCAN+rVV10 is typically 20 to 30% too narrow, by our tests."], "caution": "The crystal's structure or ground state is in some doubt; see the notes after the results.", "structure": {"cell": {"a": 3.632, "b": 18.583, "c": 5.93}, "sites": [["Ga", "4a", 0, 0.1191, 0], ["Ga", "4a", 0, 0.3314, 0.0551], ["S", "4a", 0, 0.1081, 0.3742], ["S", "4a", 0, 0.2259, 0.8], ["S", "4a", 0, 0.4327, 0.3348]], "relaxed_in": "r²SCAN+rVV10", "starting_structure": "a calculated one from the Alexandria database"}, "values": {"gap_slope_with_pressure_meV_per_GPa": null, "gap_slope_with_log_volume_eV": null, "least_direct_gap_slope_with_log_volume_eV": 1.11, "hydrostatic_bulk_modulus_GPa": 35.9}, "measured": ["Measured on Ga2S3 (Cc): bulk modulus 47 GPa (powder, high-pressure X-ray diffraction)."], "ground_state": {"method": "r²SCAN+rVV10", "program": "dft", "energy_above_hull_meV_per_atom": 65, "band_gap_eV": 2.07, "magnetic_order": "none"}, "notes_on_the_results": {"notes": ["With 2% less and more volume (steps of 0.02 in ln V), and the shape and atoms relaxed, the pressure changes by +0.82 and −0.62 GPa, which is a bulk modulus of 35.9 GPa. Each 1% of volume changes a by 0.11%, b by 0.75% and c by 0.14%.", "The r²SCAN+rVV10 gap changes by −73 meV when squeezed and by +15 meV when stretched. Those make no single slope, as the bottom of the conduction bands moves to another k-point when stretched. The squeezed side alone gives a dE/d ln V of 3.66 eV and the stretched side 0.76, and neither counts as a result.", "The least direct gap changes by −21 meV when squeezed and by +23 meV when stretched, so its dE/d ln V is 1.11 eV and its dE/dP is −31.0 meV per GPa.", "The remaining notes are on the crystal's structure and ground state.", "The crystal lies 65 meV per atom above another structure of this formula, a measured one (COD 8101056) in space group Cc."]}, "run_times": {"this_property": ["r²SCAN+rVV10 relaxation in a fixed cell, 6 runs (10 atoms, 240 k-points): from 8 s (1 step) to 28 s (4 steps) on 16 vCPUs, summing to 1.9 min.", "r²SCAN+rVV10 single point with band energies (10 atoms, 60 k-points, bands at 68 k-points): 18 s on 4 vCPUs (AMD EPYC).", "r²SCAN+rVV10 single point with band energies, 2 runs (10 atoms, 60 k-points, bands at 67 k-points): 5 to 8 s each on 16 vCPUs (AMD EPYC).", "Together these used 35 vCPU-minutes."]}}